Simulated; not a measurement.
{"formula": "Y6SbP2Se3", "space_group": "C2/m", "property": "Bader charges", "method": {"name": "r²SCAN, with Bader's analysis of the density", "program": "our DFT code", "known_error": "In our tests on over 100 crystals, our DFT code's and VASP's mean charges of an element differed by 0.01 e in the median, and by about 0.3 e at most, in perchlorates, where our DFT code's match a calculation with all the electrons."}, "notes": ["A Bader charge is not an oxidation state: in a salt it's usually smaller, and in an alloy it also counts how the atoms share the space.", "Our own script averages the atoms' charges, and gives any maximum of the density on a bond between two like atoms of a non-metal or metalloid to those atoms.", "Electrons between the atoms, as in an electride, count as an atom's unless the density has a maximum there.", "The values leave out spin–orbit coupling."], "structure": {"cell": {"a": 17.971, "b": 4.092, "c": 8.28, "beta": 103.37}, "sites": [["Y", "4i", 0.1719, 0, 0.1085], ["Y", "4i", 0.1734, 0, 0.5728], ["Y", "4i", 0.4912, 0, 0.7366], ["Sb", "2a", 0, 0, 0], ["P", "4i", 0.3321, 0, 0.663], ["Se", "2c", 0, 0, 0.5], ["Se", "4i", 0.3363, 0, 0.1659]], "relaxed_in": "r²SCAN", "starting_structure": "a calculated one from the Alexandria database"}, "values": {"mean_charges_e": {"Y": 1.76, "Sb": -1.79, "P": -2.1, "Se": -1.53}, "mean_basin_volumes_Å3": {"Y": 15.9, "Sb": 38.3, "P": 31.5, "Se": 33.1}}, "ground_state": {"method": "r²SCAN", "program": "our DFT code", "energy_above_hull_meV_per_atom": 25, "magnetic_order": "none"}, "run_times": {"this_property": ["Our DFT code, r²SCAN single point with Bader charges (12 atoms, 288 k-points): 20 s on 16 vCPUs (AMD EPYC)."]}}